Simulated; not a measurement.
{"formula": "MgAgAl3", "space_group": "P2_1/m", "property": "Bader charges", "method": {"name": "r²SCAN, with Bader's analysis of the density", "program": "our DFT code", "known_error": "In our tests on over 100 crystals, our DFT code's and VASP's mean charges of an element differed by 0.01 e in the median, and by about 0.3 e at most, in perchlorates, where our DFT code's match a calculation with all the electrons."}, "notes": ["Sites are numbered by element in the order of the structure's list, and are given only where an element's atoms differ by 0.05 e or more.", "A Bader charge is not an oxidation state: in a salt it's usually smaller, and in an alloy it also counts how the atoms share the space.", "Our own script averages the atoms' charges, and gives any maximum of the density on a bond between two like atoms of a non-metal or metalloid to those atoms.", "Electrons between the atoms, as in an electride, count as an atom's unless the density has a maximum there."], "values": {"mean_charges_e": {"Mg": 1.56, "Ag": -2.01, "Al": 0.15}, "charges_of_unlike_sites_e": {"Al1": -0.01, "Al2": 0.23}, "mean_basin_volumes_Å3": {"Mg": 6.9, "Ag": 29.7, "Al": 17.7}}, "structure": {"cell": {"a": 5.118, "b": 5.361, "c": 6.989, "beta": 110.48}, "sites": [["Mg", "2e", 0.2151, 0.25, 0.1525], ["Ag", "2e", 0.6231, 0.25, 0.9608], ["Al", "2e", 0.6727, 0.25, 0.5999], ["Al", "4f", 0.1967, 0.0031, 0.6879]], "relaxed_in": "r²SCAN", "starting_structure": "a calculated one from the Alexandria database"}, "ground_state": {"method": "r²SCAN", "program": "our DFT code", "energy_above_hull_meV_per_atom": 78, "magnetic_order": "none"}, "run_times": {"this_property": ["Our DFT code, r²SCAN single point with Bader charges (10 atoms, 490 k-points): 14 s on 16 vCPUs (AMD EPYC)."]}}